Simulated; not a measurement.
{"material": "W(110) on LiAlO₂(100) (γ-LiAlO₂ structure)", "family": "metal films on oxides and halides", "design": {"metal": "W(110)", "substrate": "LiAlO2(100)"}, "interface": "W(110) on LiAlO₂(100) (γ-LiAlO₂ structure)", "metal_structure": "bcc", "model": "A clean film on a clean face, at 0 K. It is strained to a common cell with at least six of its atoms to a layer, and never to a smaller one or a multiple of that, even where the two lattices match, so it usually meets the face at many different sites. The work of adhesion is the work to part them, or twice the metal's surface energy if that is less. The contact angle follows from it by the Young–Dupré equation.", "method": "r²SCAN+rVV10 with PAW, in the DFT code. The learned potential PET-MAD searched for the face's reconstruction and the film's placing, and DFT relaxed the lowest that it found, with the ceramic's lower half held and the film's outer layers rigid. There is no dipole correction. The search had left different reconstructions on the slab's top and its underside, and the film was laid on each. The first is the top's, and the second is the underside's, copied to the top. The work is counted from the more stable interface, which is the second, to the lower of the two bare slabs and of the two free films. The structures, the distances and the work before the sides relax are that interface's. The ceramic's surface energy is that of a slab with the lower of those two reconstructions on both sides, by r²SCAN+rVV10, with its own PAW datasets and a smooth cutoff centred on 540 eV. Each material's crystal, the ceramic's surface energy and the metal's were calculated once beforehand, and aren't among this design's timed runs. The crystals are from the DFT code, and a surface energy whose method isn't given above is from the DFT code.", "check_against_measurements": {"summary": "The work of adhesion was compared with published wetting, mostly read at second hand (Harding 1970, Ogino 1973, Li 1992, Gladkikh 2015, and others). Nearly all is of liquid drops, whose works were divided by 0.78, the median ratio of the liquids' measured tensions to the calculated surface energies. On 46 pairs, changes were 0.73 J/m² off, against 0.84 for predicting none, but changes of substrate alone were no better than predicting none, and Fe, Co and Ni on silica came out about 1 J/m² too low. So the least change is supported only for a change of metal. A single contact angle, fitted to all pairs, does better, at 0.60. Pairs that reacted in the laboratory were left out, though some are allowed here, such as Ti on MgO. The angle was not scored, and the height and the barrier are unchecked. Three pairs that were found later, on Y₂O₃ and BaTiO₃, were missed by 0.4 to 0.6 J/m², and leave those figures nearly as they are. Only 16 of the listed crystals were compared, so the rest are unchecked, as are films of Sb, Bi and compounds.", "properties": {"work of adhesion": {"bar": "missed, with an error in a change of 0.73 J/m² where at most 0.45 was allowed, and 73% of signs right where 80% were needed", "least_change_taken_as_resolved": "0.8 J/m²"}}, "failed": {"a work of adhesion's change between two substrates": "an error in a change of 0.68 J/m², against a bar of 0.45 and 0.60 for predicting no change"}}, "caution": "Some of these results are doubtful; see the notes after them.", "work_of_adhesion_J_per_m2": 1.55, "work_to_part_J_per_m2": 1.55, "work_to_part_before_sides_relax_J_per_m2": 2.89, "work_to_part_by_PET_MAD_J_per_m2": null, "given_back_as_sides_relax_J_per_m2": {"film": 0.19, "ceramic": 1.16}, "contact_angle_degrees": 127, "metal_surface_energy_J_per_m2": 3.91, "ceramic_surface_energy_mean_of_both_faces_J_per_m2": 1.15, "first_layer_above_highest_ceramic_atom_angstrom": 1.94, "first_layer_to_nearest_ceramic_atom": {"W–O": {"least_angstrom": 2.02, "mean_angstrom": 2.68, "film_atoms": 9, "film_atoms_near_the_least": 2, "near_means_within_angstrom": 0.35}, "W–Al": {"least_angstrom": 2.68, "mean_angstrom": 3.06, "film_atoms": 9, "film_atoms_near_the_least": 5, "near_means_within_angstrom": 0.35}, "W–Li": {"least_angstrom": 2.75, "mean_angstrom": 3.13, "film_atoms": 9, "film_atoms_near_the_least": 5, "near_means_within_angstrom": 0.35}}, "in_the_top_angstrom_of_a_cell_of_the_bare_face": "4 O, 2 Li and 2 Al, for the reconstruction under the film", "area_angstrom2": 64.1, "film_principal_strains": [0.0347, -0.0258], "angle_as_laid_between_film_shortest_in_plane_bond_and_face_shortest_repeat_degrees": 31.2, "k_mesh": [5, 2, 1], "electron_barrier_with_HSE06_edges_eV": 2.34, "ceramic_HSE06_gap_on_its_mesh_eV": 6.6, "barrier_range_over_the_middle_atoms_eV": 0.61, "barrier_definition": "The bulk's HSE06 conduction edge, lined up on the electrostatic potential at the slab's middle atoms, less the slab's r²SCAN+rVV10 Fermi level. The range is the span of those atoms' line-ups. That span is between single sites of a thin, relaxed slab, and isn't the mean's error. In 173 test designs the innermost atoms alone moved the mean by at most about 0.25 eV.", "crystals": ["LiAlO₂ is indexed in P41212, with a = 5.143 Å, c = 6.233 Å, as DFT relaxed it. It started from the Crystallography Open Database's entry 4002659, which PET-MAD relaxed first."], "structure_relaxed_by_PET_MAD": {"cell_angstrom": [[5.143, 0.0, 0.0], [0.0, 12.466, 0.0], [0.0, 0.0, 28.346]], "elements": ["O", "O", "Al", "Al", "Li", "Li", "O", "O", "O", "O", "Li", "Li", "Al", "Al", "O", "O", "O", "O", "Al", "Al", "Li", "Li", "O", "O", "O", "O", "Li", "Li", "Al", "Al", "O", "O", "O", "O", "Al", "Al", "Li", "Li", "O", "O", "O", "O", "Li", "Li", "Al", "Al", "O", "O", "O", "O", "Al", "Al", "Li", "Li", "O", "O", "O", "O", "Li", "Li", "Al", "Al", "O", "O", "W", "W", "W", "W", "W", "W", "W", "W", "W", "W", "W", "W", "W", "W", "W", "W", "W", "W", "W", "W", "W", "W", "W", "W", "W", "W", "W", "W", "W", "W", "W", "W", "W", "W", "W", "W"], "positions_angstrom": [[3.556, 4.711, 5.5], [3.556, 10.944, 5.5], [1.791, 1.472, 5.856], [1.791, 7.705, 5.856], [1.772, 4.626, 5.553], [1.772, 10.859, 5.553], [3.462, 1.396, 5.662], [3.462, 7.628, 5.662], [0.86, 0.061, 5.994], [0.86, 6.294, 5.994], [4.214, 3.12, 5.992], [4.214, 9.353, 5.992], [4.23, 12.344, 6.153], [4.23, 6.111, 6.153], [1.057, 2.955, 6.252], [1.057, 9.188, 6.252], [4.117, 6.112, 7.959], [4.117, 12.345, 7.959], [0.855, 3.137, 8.02], [0.855, 9.37, 8.02], [0.889, 12.423, 8.099], [0.889, 6.19, 8.099], [4.273, 3.225, 8.186], [4.273, 9.458, 8.186], [1.718, 4.545, 8.563], [1.718, 10.778, 8.563], [3.53, 1.558, 8.671], [3.53, 7.791, 8.671], [3.472, 4.675, 8.729], [3.472, 10.908, 8.729], [1.504, 1.688, 8.777], [1.504, 7.921, 8.777], [3.65, 4.782, 10.494], [3.622, 11.031, 10.483], [1.691, 1.556, 10.56], [1.673, 7.787, 10.535], [1.66, 4.653, 10.631], [1.611, 10.904, 10.61], [3.443, 1.441, 10.716], [3.42, 7.658, 10.703], [0.849, 0.141, 11.182], [0.874, 6.342, 11.106], [4.247, 3.122, 11.271], [4.16, 9.344, 11.165], [4.235, -0.014, 11.286], [4.269, 6.227, 11.253], [1.155, 2.956, 11.494], [1.026, 9.196, 11.379], [4.116, 6.132, 13.003], [3.943, 12.282, 13.015], [0.998, 3.125, 13.263], [0.748, 9.297, 13.127], [0.86, 0.015, 13.345], [0.926, 6.231, 13.246], [4.378, 3.285, 13.349], [4.123, 9.438, 13.208], [1.824, 4.623, 13.771], [1.535, 10.743, 13.774], [3.533, 1.497, 13.792], [3.363, 7.75, 13.647], [3.59, 4.757, 13.938], [3.341, 10.875, 13.898], [1.601, 1.757, 14.252], [1.486, 7.899, 13.913], [7.74, 2.347, 16.223], [5.565, 0.953, 16.201], [8.492, -0.415, 16.343], [7.145, 5.116, 16.128], [4.828, 3.742, 16.273], [6.656, 7.864, 15.915], [9.468, 6.486, 16.232], [6.208, 10.697, 16.045], [9.051, 9.259, 16.221], [9.234, 1.663, 18.404], [6.944, 0.266, 18.397], [4.695, -1.128, 18.395], [8.643, 4.427, 18.384], [6.366, 3.052, 18.382], [8.084, 7.19, 18.358], [5.805, 5.834, 18.362], [7.528, 9.936, 18.334], [5.255, 8.594, 18.348], [7.807, 2.346, 20.61], [5.522, 0.96, 20.61], [8.379, -0.425, 20.61], [7.236, 5.116, 20.61], [4.95, 3.731, 20.61], [6.664, 7.886, 20.61], [9.522, 6.501, 20.61], [6.093, 10.656, 20.61], [8.95, 9.271, 20.61], [9.236, 1.653, 22.846], [6.95, 0.268, 22.846], [4.665, -1.117, 22.846], [8.664, 4.423, 22.846], [6.379, 3.038, 22.846], [8.093, 7.194, 22.846], [5.807, 5.808, 22.846], [7.522, 9.964, 22.846], [5.236, 8.579, 22.846]]}, "structure_relaxed_by_DFT": {"cell_angstrom": [[5.143, 0.0, 0.0], [0.0, 12.466, 0.0], [0.0, 0.0, 28.346]], "elements": ["O", "O", "Al", "Al", "Li", "Li", "O", "O", "O", "O", "Li", "Li", "Al", "Al", "O", "O", "O", "O", "Al", "Al", "Li", "Li", "O", "O", "O", "O", "Li", "Li", "Al", "Al", "O", "O", "O", "O", "Al", "Al", "Li", "Li", "O", "O", "O", "O", "Li", "Li", "Al", "Al", "O", "O", "O", "O", "Al", "Al", "Li", "Li", "O", "O", "O", "O", "Li", "Li", "Al", "Al", "O", "O", "W", "W", "W", "W", "W", "W", "W", "W", "W", "W", "W", "W", "W", "W", "W", "W", "W", "W", "W", "W", "W", "W", "W", "W", "W", "W", "W", "W", "W", "W", "W", "W", "W", "W", "W", "W"], "positions_angstrom": [[3.556, 4.711, 5.5], [3.556, 10.944, 5.5], [1.791, 1.472, 5.856], [1.791, 7.705, 5.856], [1.772, 4.626, 5.553], [1.772, 10.859, 5.553], [3.462, 1.396, 5.662], [3.462, 7.628, 5.662], [0.86, 0.061, 5.994], [0.86, 6.294, 5.994], [4.214, 3.12, 5.992], [4.214, 9.353, 5.992], [4.23, 12.344, 6.153], [4.23, 6.111, 6.153], [1.057, 2.955, 6.252], [1.057, 9.188, 6.252], [4.117, 6.112, 7.959], [4.117, 12.345, 7.959], [0.855, 3.137, 8.02], [0.855, 9.37, 8.02], [0.889, 12.423, 8.099], [0.889, 6.19, 8.099], [4.273, 3.225, 8.186], [4.273, 9.458, 8.186], [1.718, 4.545, 8.563], [1.718, 10.778, 8.563], [3.53, 1.558, 8.671], [3.53, 7.791, 8.671], [3.472, 4.675, 8.729], [3.472, 10.908, 8.729], [1.504, 1.688, 8.777], [1.504, 7.921, 8.777], [3.647, 4.779, 10.491], [3.614, 11.022, 10.48], [1.69, 1.55, 10.558], [1.666, 7.782, 10.536], [1.665, 4.648, 10.647], [1.607, 10.892, 10.631], [3.445, 1.437, 10.698], [3.417, 7.654, 10.688], [0.847, 0.132, 11.173], [0.875, 6.332, 11.098], [4.245, 3.122, 11.285], [4.144, 9.34, 11.181], [4.229, -0.02, 11.277], [4.265, 6.225, 11.252], [1.156, 2.948, 11.483], [1.001, 9.181, 11.375], [4.13, 6.142, 12.996], [3.923, 12.281, 12.993], [1.008, 3.133, 13.252], [0.722, 9.286, 13.128], [0.866, 0.015, 13.292], [0.943, 6.228, 13.203], [4.391, 3.295, 13.345], [4.102, 9.432, 13.227], [1.842, 4.623, 13.728], [1.5, 10.74, 13.721], [3.516, 1.502, 13.749], [3.346, 7.736, 13.653], [3.604, 4.773, 13.953], [3.295, 10.881, 13.882], [1.578, 1.743, 14.219], [1.474, 7.905, 13.916], [7.754, 2.361, 16.199], [5.572, 0.953, 16.162], [8.5, -0.411, 16.294], [7.158, 5.115, 16.131], [4.862, 3.717, 16.255], [6.654, 7.87, 15.93], [9.479, 6.506, 16.206], [6.216, 10.71, 16.056], [9.031, 9.256, 16.191], [9.248, 1.663, 18.371], [6.959, 0.279, 18.362], [4.707, -1.11, 18.36], [8.652, 4.428, 18.353], [6.383, 3.042, 18.362], [8.099, 7.197, 18.329], [5.815, 5.839, 18.333], [7.539, 9.943, 18.306], [5.261, 8.59, 18.314], [7.817, 2.354, 20.58], [5.532, 0.968, 20.58], [8.389, -0.417, 20.58], [7.246, 5.124, 20.58], [4.96, 3.739, 20.58], [6.674, 7.894, 20.58], [9.532, 6.509, 20.58], [6.103, 10.664, 20.58], [8.96, 9.279, 20.58], [9.246, 1.661, 22.815], [6.96, 0.276, 22.815], [4.675, -1.109, 22.815], [8.674, 4.431, 22.815], [6.389, 3.046, 22.815], [8.103, 7.201, 22.815], [5.817, 5.816, 22.815], [7.532, 9.972, 22.815], [5.246, 8.586, 22.815]]}, "notes_on_the_results": {"warnings": ["The ceramic's top, from which the height is taken, is at its highest O, and 0.50 Å above the bare face's. Of the atoms in its outer 1 Å, 4 of 8 O have risen by 0.15 to 0.50 Å and 3 of 4 Al have risen by 0.16 to 0.60 Å. The rest have kept their heights within 0.1 Å.", "The film lies on a reconstruction that, when bare, is 0.44 J/m² above the other. The work to part assumes that the face has time to rebuild as it's bared, and would be 1.99 J/m² if it hadn't. A film that is laid cold may stay on the lower reconstruction, where it takes 1.16 J/m² to part.", "The face's reconstructions come from short searches, so the film or the bare face may prefer yet another."], "why_null": "work_to_part_by_PET_MAD_J_per_m2 wasn't calculated for the slabs that give the work to part."}, "run_times": ["search of a film's placings with PET-MAD (100 atoms): 125 s on 16 vCPUs (AMD EPYC).", "r²SCAN+rVV10 relaxation of a slab, 5 runs (36 to 100 atoms): 27 to 296 s each on 16 vCPUs (AMD EPYC, Intel Xeon).", "r²SCAN+rVV10 single point of a bare slab, 2 runs (64 atoms): 20 to 31 s each on 16 vCPUs (Intel Xeon).", "r²SCAN+rVV10 single point of a bare film in the DFT code, 2 runs (36 atoms): 53 to 79 s each on 16 vCPUs (Intel Xeon).", "r²SCAN+rVV10 single point of a joined cell, 2 runs (100 atoms): 46 to 79 s each on 16 vCPUs (AMD EPYC, Intel Xeon).", "r²SCAN+rVV10 single point of a crystal (16 atoms): 6 s on 16 vCPUs (Intel Xeon).", "HSE06 single point of a crystal (16 atoms): 14 s on 16 vCPUs (Intel Xeon).", "search of a film's placings with PET-MAD (100 atoms): 63 s on 16 vCPUs (AMD EPYC).", "r²SCAN+rVV10 relaxation of a joined cell (100 atoms): 263 s on 16 vCPUs (Intel Xeon).", "r²SCAN+rVV10 relaxation of a bare slab, 2 runs (64 atoms): 161 to 200 s each on 16 vCPUs (Intel Xeon).", "r²SCAN+rVV10 relaxation of a bare film in the DFT code, 2 runs (36 atoms): 54 to 310 s each on 16 vCPUs (Intel Xeon)."]}